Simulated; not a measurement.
{"formula": "Ni7Ir2Cu2", "space_group": "P-1", "property": "Mössbauer parameters", "of": {"nucleus": "193Ir"}, "method": {"name": "r²SCAN", "program": "dft", "known_error": "These runs use the DFT code's usual PAW data, as the ground state did."}, "notes": ["The hyperfine field rests on the calculated magnetic order, leaves out its orbital and dipolar parts, which can be as large, and isn't given as a value. It has hardly been tested at this nucleus, and may be several times off.", "Spin–orbit coupling is left out, which can move the gradients at and beside Ir. In our tests it moved some heavy elements' by next to nothing, and Bi's in Bi₂Se₃ by over half.", "The gradients are those of the magnetic state, whose order, uneven filling of the orbitals or slight distortion can give a site a gradient or an asymmetry that the structure's symmetry forbids.", "The remaining notes are on the crystal's structure and ground state.", "r²SCAN can give a metal moments that are too large, or that the real one lacks, and can choose the wrong order."], "structure": {"cell": {"a": 4.381, "b": 5.643, "c": 5.698, "alpha": 107.73, "beta": 97.01, "gamma": 104.88}, "sites": [["Ni", "1a", 0, 0, 0], ["Ni", "2i", 0.1818, 0.735, 0.6427], ["Ni", "2i", 0.2739, 0.0862, 0.4567], ["Ni", "2i", 0.4617, 0.8245, 0.0952], ["Ir", "2i", 0.3636, 0.4504, 0.2729], ["Cu", "2i", 0.0831, 0.3564, 0.8143]], "relaxed_in": "r²SCAN", "starting_structure": "a calculated one from the Alexandria database"}, "values": {"sites": {"Ir": {"isomer_shift_mm_per_s": 0.78, "quadrupole_splitting_mm_per_s": 0.29, "Vzz_1e21_V_per_m2": 1.88, "asymmetry": 0.02, "Vzz_axis": "at 41° to its shortest bond (to Ni)", "contact_hyperfine_field_T": null}}}, "ground_state": {"method": "r²SCAN", "program": "dft", "energy_above_hull_meV_per_atom": 52, "magnetic_order": "ferromagnetic"}, "notes_on_the_results": {"notes": ["The parameters are for atoms at rest. Velocities are for the γ ray of 73 keV. The splitting has the sign of eQVzz, for the ground level's tabulated quadrupole moment Q of +751 mb (Stone, IAEA, INDC(NDS)-0833, 2021).", "At Ir, a coarser mesh of k-points changes the quadrupole splitting by 0.02 mm/s.", "At Ir the calculation gives a contact hyperfine field of −46.5 T, counted as positive along the crystal's net spin moment.", "By Löwdin's projections in the DFT code, Ir's d orbitals hold 8.11 electrons, and dxy + dx²−y² − (dxz + dyz)/2 − dz² is −0.06, with z along the axis of Vzz. These counts move charge from anions to cations, so they compare only between sites with like neighbours, and to about 0.03 electron. A positive imbalance makes Vzz more positive, but uneven p orbitals, which aren't counted, often outweigh it.", "The isomer shift is against Ir metal, from the density at the nucleus by a straight line that is fitted to the measured shifts of 7 sites. So few sites make the known error itself unsure, and five of them are complex ions, which we calculated in salts of our own choice."]}, "run_times": {"this_property": ["r²SCAN single point with electric field gradients (11 atoms, 1,650 k-points, spin-polarised): 7.8 min on 16 vCPUs (Intel Xeon).", "r²SCAN single point with electric field gradients on a coarser k-mesh as a check (11 atoms, 768 k-points, spin-polarised): 2.2 min on 16 vCPUs (Intel Xeon).", "r²SCAN single point (11 atoms, 768 k-points, spin-polarised): 3.8 min on 16 vCPUs (Intel Xeon).", "Together these used 3.7 vCPU-hours."]}}